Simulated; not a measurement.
{"formula": "Au2RhIn", "space_group": "I-4m2", "property": "electric field gradients and quadrupole couplings", "method": {"name": "r²SCAN", "program": "dft", "known_error": "These runs use's own PAW data, which differ from the ground state's."}, "notes": ["The gradients are for atoms at rest. Vzz is the tensor's principal value of largest size. A coupling is the size of eQVzz/h, for the isotope's tabulated quadrupole moment Q (Stone, IAEA, INDC(NDS)-0833, 2021). A site's number counts its element's sites in the structure's order.", "Spin–orbit coupling is left out, which can move the gradients at and beside Au and In. In our tests it moved some heavy elements' by next to nothing, and Bi's in Bi₂Se₃ by over half."], "caution": "Some of these results are doubtful; see the notes after them.", "structure": {"cell": {"a": 4.184, "c": 7.793}, "sites": [["Au", "2a", 0, 0, 0], ["Au", "2c", 0, 0.5, 0.25], ["Rh", "2b", 0, 0, 0.5], ["In", "2d", 0, 0.5, 0.75]], "relaxed_in": "r²SCAN", "starting_structure": "a calculated one from the Alexandria database"}, "values": {"sites": {"Au1": {"Vzz_1e21_V_per_m2": 16.1, "asymmetry": 0.0, "Vzz_axis": "along c", "isotope": "197Au", "quadrupole_coupling_size_MHz": 213, "highest_NQR_line_MHz": 106}, "Au2": {"Vzz_1e21_V_per_m2": -9.75, "asymmetry": 0.0, "Vzz_axis": "along c", "isotope": "197Au", "quadrupole_coupling_size_MHz": 129, "highest_NQR_line_MHz": 64.5}, "Rh": {"Vzz_1e21_V_per_m2": 2.29, "asymmetry": 0.0}, "In": {"Vzz_1e21_V_per_m2": -4.61, "asymmetry": 0.0, "isotope": "115In", "quadrupole_coupling_size_MHz": 86.1, "highest_NQR_line_MHz": 14.4}}}, "ground_state": {"method": "r²SCAN", "program": "dft", "energy_above_hull_meV_per_atom": 75, "magnetic_order": "none"}, "notes_on_the_results": {"notes": ["By Löwdin's projections in the DFT code, Au1's d orbitals hold 9.66 electrons, and dxy + dx²−y² − (dxz + dyz)/2 − dz² is +0.01, with z along the axis of Vzz; Au2's d orbitals hold 9.69 electrons, and dxy + dx²−y² − (dxz + dyz)/2 − dz² is −0.02, with z along the axis of Vzz. These counts move charge from anions to cations, so they compare only between sites with like neighbours, and to about 0.03 electron. A positive imbalance makes Vzz more positive, but uneven p orbitals, which aren't counted, often outweigh it.", "The gradient at Au1 and Au2 is less sure than the known error says. Those of linear gold(I) were 11 to 38% too small, and those of square-planar gold(III) up to 1.9 mm/s off, most of all where the measured one is near zero.", "At Rh and In, a coarser mesh of k-points may change the gradient by up to a quarter, or by 0.04 × 10²¹ V/m² where it is small.", "The remaining notes are on the crystal's structure and ground state.", "Another structure of this formula, one from Alexandria in space group P4/mmm, lies 58 meV per atom below the crystal."]}, "run_times": {"this_property": ["r²SCAN single point with electric field gradients (4 atoms, 16,000 k-points): 2.1 min on 4 vCPUs (Intel Xeon).", "r²SCAN single point with electric field gradients on a coarser k-mesh as a check (4 atoms, 5,488 k-points): 40 s on 4 vCPUs (Intel Xeon).", "r²SCAN single point (4 atoms, 3,456 k-points): 33 s on 4 vCPUs (Intel Xeon).", "Together these used 13 vCPU-minutes."]}}